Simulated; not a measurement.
{"material": "amorphous Sb₄₀Ge₁₄Se₄₆", "family": "selector and phase-change alloys", "design": {"base": "Se", "second": "Ge", "second_percent": 14, "third": "Sb", "third_percent": 40, "fourth": null, "fourth_percent": 0}, "nominal_atomic_percent": {"Ge": 14.0, "Sb": 40.0, "Se": 46.0}, "method": "One cell of this glass, which learned potentials quenched from the melt and DFT then relaxed. One cell's values scatter about the glass's. The melts were cooled under a load, which was chosen to bring six trial glasses near their measured densities. So fast a quench leaves more disorder than a real glass has, and the composition may really crystallise or unmix. VASP then calculated the cells in r²SCAN+rVV10 at one k-point, without spin. A cell counts as relaxed if no force is over 0.15 eV/Å. A learned potential proposes how the ions follow a strain or a field, and directions in which it slides are pinned. That can leave one cell's modulus a fifth too high. The moduli are Voigt's averages, an upper bound. Neighbours are counted within 0.4 Å of the sum of their covalent radii but not across four-membered rings, and their means are over the atoms. The mean bond length averages each kind of bond's median. The formation energy is from the elements' crystals and molecules, whose runs had their own cutoff and k-meshes, with no correction. The electrons' responses are plain r²SCAN's. The spectrum is of independent electrons on a finer mesh, with the empty bands raised by HSE06's shift. Tauc's line is fitted where α is 100,000 to 400,000 per cm. The index is at 1550 nm, from that spectrum alone. The index leaves out the defects' absorption, below the Tauc gap or under 0.25 eV in r²SCAN. A nearly gapless cell's index can be a fifth from the others'.", "check_against_measurements": {"summary": "Against measurements on chalcogenide films and glasses, this method's mean error, and its root-mean-square error in a change, were: density 3% low and 4% (32 cases, and 1 with no value); Young's modulus 14% low and 20% (32 cases); index 7% high and 11% (18 cases); dielectric constant κ 4% high and 24% (8 cases, and 2 with no value); Tauc gap 22% low and 29% (27 cases). Over amorphous materials of all sorts, they were 1% high and 2% for 50 bond lengths, and 1% high and 13% for 53 coordination numbers. Between like materials the Tauc gap did no better than predicting no change. There were too few cases to judge dielectric constant κ. No formation energy or thermal conductivity was compared.", "properties": {"density": {"bar": "met", "least_change_taken_as_resolved": "10%"}, "Young's modulus": {"bar": "missed, with an error in a change of 20%, against a bar of 13% and 44% for predicting no change", "least_change_taken_as_resolved": "22%"}, "refractive index": {"bar": "missed, with an error in a change of 11%, against a bar of 3.5% and 22% for predicting no change", "least_change_taken_as_resolved": "13%"}, "mean bond length": {"bar": "missed, with an error in a change of 2.7% among films, against a bar of 2% and 22% for predicting no change", "least_change_taken_as_resolved": "4%"}, "mean coordination number": {"bar": "missed, with an error in a change of 13% (15% among films), against a bar of 10% and 69% for predicting no change", "least_change_taken_as_resolved": "17%"}}, "failed": {"Tauc gap, between like materials": "an error in a change of 29%, against a bar of 9% and 24% for predicting no change"}}, "atoms_in_the_cell": {"Ge": 14, "Sb": 40, "Se": 46}, "density_g_per_cm3": 5.286, "youngs_modulus_gpa": 24.298, "mean_coordination": 2.8, "mean_bond_length_angstrom": 2.646, "formation_energy_ev_per_atom": -0.106, "bulk_modulus_gpa": 20.495, "shear_modulus_gpa": 9.328, "failures": [], "structure_from_the_learned_potential": {"cubic_cell_side_angstrom": 14.34, "positions_angstrom": {"Ge": [[12.229, 4.137, 0.952], [9.67, 2.13, 1.914], [9.892, 9.057, 0.696], [9.019, 0.71, 12.568], [3.833, 5.183, 8.825], [6.46, 2.734, 0.252], [0.507, 6.616, 12.127], [7.94, 9.901, 12.262], [1.219, 13.339, 13.332], [3.192, 1.388, 1.612], [10.745, 0.871, 0.104], [1.418, 4.494, 8.58], [4.304, 5.148, 1.873], [12.167, 8.03, 0.756]], "Sb": [[9.713, 7.612, 6.45], [12.343, 5.268, 9.344], [13.224, 10.587, 12.233], [7.937, 13.149, 8.765], [11.603, 4.258, 5.185], [9.627, 11.395, 13.755], [12.351, 1.266, 10.387], [2.009, 6.169, 4.766], [3.933, 13.36, 2.844], [9.298, 10.17, 5.147], [11.875, 12.993, 1.023], [6.997, 5.062, 6.954], [7.872, 11.796, 1.718], [7.087, 14.181, 4.612], [9.038, 9.392, 9.837], [9.72, 6.058, 3.931], [1.249, 12.713, 3.803], [1.865, 12.475, 9.739], [14.312, 6.004, 6.873], [2.725, 10.19, 5.379], [10.906, 1.64, 4.215], [5.237, 10.173, 12.347], [4.572, 14.301, 7.424], [11.826, 10.714, 3.891], [4.711, 14.211, 11.618], [13.758, 4.679, 3.38], [1.228, 8.089, 8.476], [3.694, 9.015, 1.977], [4.677, 6.281, 12.973], [8.158, 9.028, 2.752], [10.735, 7.825, 11.658], [4.87, 7.648, 9.316], [13.136, 8.797, 5.585], [13.84, 0.446, 2.637], [11.607, 11.913, 7.756], [5.243, 12.573, 13.965], [8.657, 1.933, 5.973], [14.186, 1.228, 6.557], [7.176, 4.141, 10.064], [0.926, 8.647, 3.656]], "Se": [[0.104, 10.189, 7.449], [7.034, 7.585, 6.498], [4.296, 2.07, 13.88], [0.717, 2.495, 4.394], [6.628, 1.088, 8.701], [7.439, 13.301, 12.159], [12.627, 6.035, 13.792], [2.701, 5.777, 0.229], [9.781, 13.031, 2.978], [4.937, 10.271, 3.875], [6.52, 4.975, 0.985], [9.76, 0.993, 10.313], [1.75, 2.179, 8.102], [6.294, 12.425, 6.654], [13.085, 13.22, 12.814], [10.591, 11.458, 10.222], [4.66, 3.741, 10.562], [4.545, 4.341, 6.698], [3.544, 3.305, 3.075], [3.322, 7.871, 6.484], [12.239, 7.228, 3.034], [12.648, 12.804, 5.155], [0.188, 4.401, 10.745], [5.586, 8.515, 0.125], [12.335, 2.383, 13.538], [1.501, 10.845, 11.773], [7.403, 1.228, 1.836], [1.652, 13.672, 6.186], [1.871, 0.31, 11.225], [4.529, 12.138, 9.921], [9.755, 13.628, 6.988], [3.092, 7.519, 11.353], [4.843, 1.097, 5.074], [9.823, 4.412, 1.214], [13.282, 13.549, 8.976], [11.954, 2.85, 8.333], [7.598, 4.112, 4.6], [13.506, 7.944, 10.506], [0.98, 1.439, 0.628], [8.61, 7.727, 13.401], [7.881, 2.868, 12.684], [10.329, 5.323, 11.003], [7.011, 6.727, 10.5], [4.773, 6.886, 3.353], [2.989, 11.677, 0.911], [13.971, 9.549, 0.247]]}}, "structure_relaxed_by_dft": {"cubic_cell_side_angstrom": 14.408, "positions_angstrom": {"Ge": [[12.395, 4.241, 0.56], [9.824, 2.093, 1.891], [10.032, 9.052, 0.597], [9.123, 0.566, 12.71], [3.595, 5.3, 9.065], [6.598, 2.661, 0.222], [0.184, 6.533, 12.191], [7.92, 10.125, 12.334], [1.257, 13.453, 13.576], [3.25, 1.405, 1.649], [10.909, 0.795, 0.093], [1.298, 4.391, 8.624], [4.408, 5.129, 1.84], [12.285, 8.025, 0.57]], "Sb": [[9.78, 7.474, 6.508], [12.193, 5.234, 9.121], [13.375, 10.737, 12.116], [8.222, 13.551, 8.95], [11.782, 4.216, 5.093], [9.825, 11.416, 13.777], [12.518, 1.192, 10.293], [1.881, 5.95, 4.757], [3.989, 13.522, 2.949], [9.333, 9.997, 5.164], [12.092, 12.978, 1.0], [7.213, 4.886, 7.606], [8.082, 11.858, 1.694], [7.221, 14.252, 4.754], [8.62, 9.682, 9.742], [9.642, 5.817, 3.983], [1.324, 12.722, 3.851], [2.014, 12.803, 9.928], [14.331, 5.852, 6.847], [2.832, 10.033, 5.53], [11.035, 1.592, 4.227], [5.207, 10.281, 12.561], [4.814, 0.234, 7.574], [11.832, 10.643, 3.855], [4.941, 14.356, 11.798], [14.025, 4.51, 3.274], [1.003, 8.011, 8.492], [3.893, 8.9, 2.128], [4.543, 6.376, 13.004], [8.262, 9.068, 2.634], [10.426, 7.956, 11.285], [4.001, 7.985, 9.406], [13.189, 8.605, 5.383], [13.945, 0.375, 2.702], [11.565, 11.89, 7.732], [5.378, 12.675, 14.135], [8.746, 2.094, 5.908], [14.341, 1.096, 6.616], [6.948, 4.963, 10.591], [1.05, 8.554, 3.653]], "Se": [[14.38, 10.057, 7.289], [7.174, 7.393, 6.928], [4.359, 2.082, 14.001], [0.879, 2.424, 4.552], [6.849, 1.409, 8.785], [7.561, 13.24, 12.13], [12.1, 6.242, 13.354], [2.677, 5.846, 0.395], [9.989, 13.08, 2.978], [5.012, 10.32, 3.989], [6.601, 4.93, 0.883], [9.901, 1.1, 10.459], [1.719, 2.073, 8.301], [6.424, 12.683, 6.834], [13.202, 13.3, 12.825], [10.457, 11.534, 10.183], [4.415, 4.139, 10.983], [4.715, 4.332, 7.183], [3.552, 3.322, 3.085], [3.476, 7.735, 6.523], [12.479, 7.043, 2.722], [12.881, 12.608, 5.167], [14.245, 4.34, 10.681], [5.694, 8.631, 0.173], [12.315, 2.31, 13.328], [1.588, 10.961, 11.754], [7.539, 1.19, 1.822], [1.754, 13.633, 6.266], [2.074, 0.451, 11.558], [4.636, 12.375, 10.0], [9.981, 13.827, 7.002], [2.736, 7.765, 11.819], [5.07, 1.266, 5.164], [9.966, 4.348, 1.166], [13.307, 13.414, 9.017], [11.933, 2.785, 8.181], [7.709, 4.059, 4.457], [13.521, 7.951, 10.408], [0.999, 1.397, 0.685], [8.665, 7.821, 13.304], [7.901, 2.642, 12.67], [9.965, 5.47, 10.594], [6.345, 7.472, 10.715], [4.99, 6.816, 3.385], [3.152, 11.888, 1.01], [14.089, 9.531, 14.406]]}}, "run_times": ["melt and quench on a learned NEP in LAMMPS, and an anneal on PET-MAD-S 1.6, 6 runs (100 atoms): 788 to 822 s each on 4 vCPUs (Intel Xeon).", "r²SCAN+rVV10 relaxation in VASP, 6 runs (100 atoms): 768 to 3,646 s each on 16 vCPUs (AMD EPYC, Intel Xeon).", "r²SCAN response to a field in VASP, 2 runs (100 atoms): 4,082 to 4,621 s each on 16 vCPUs (AMD EPYC).", "r²SCAN+rVV10 force constants in VASP, 2 runs (100 atoms): 488 to 552 s each on 16 vCPUs (AMD EPYC, Intel Xeon).", "r²SCAN+rVV10 elastic constants in VASP, 6 runs (100 atoms): 1,013 to 1,482 s each on 16 vCPUs (AMD EPYC).", "HSE06 levels in VASP, 4 runs (100 atoms): 192 to 231 s each on 16 vCPUs (AMD EPYC).", "r²SCAN optical spectrum in VASP, 4 runs (100 atoms): 593 to 799 s each on 16 vCPUs (AMD EPYC).", "r²SCAN response to a field in VASP, with no result, 2 runs: 109 to 8,851 s each on 16 vCPUs (AMD EPYC)."]}